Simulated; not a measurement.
{"formula": "CoIrPt6", "space_group": "I4/mmm", "property": "altermagnetism and spin splitting", "method": {"name": "r²SCAN", "program": "dft", "known_error": "Its classing of a given order agreed with a second analysis for all 137 antiferromagnets in our tests, so it is as sure as the calculated order and structure."}, "notes": ["The values leave out spin–orbit coupling.", "The remaining notes are on the crystal's structure and ground state.", "r²SCAN puts the magnetic metals Cr, Fe and Co too low in energy beside many of their compounds, so one that has been made can seem unstable, most of all where that element is among its competing phases.", "r²SCAN can give a metal moments that are too large, or that the real one lacks, and can choose the wrong order."], "structure": {"cell": {"a": 3.867, "c": 15.747}, "sites": [["Co", "2a", 0, 0, 0], ["Ir", "2b", 0, 0, 0.5], ["Pt", "4e", 0, 0, 0.2529], ["Pt", "8g", 0, 0.5, 0.1185]], "relaxed_in": "r²SCAN", "starting_structure": "a calculated one from the Alexandria database"}, "values": {"is_altermagnet": false, "largest_spin_moment_within_a_sphere_μB": 2.35}, "ground_state": {"method": "r²SCAN", "program": "dft", "energy_above_hull_meV_per_atom": 25, "magnetic_order": "antiferromagnetic"}, "notes_on_the_results": {"notes": ["In the calculated order, spins are parallel out to 7.73 Å, and opposed in all of the Co–Co pairs at 8.33 Å and in none at 8.65 Å. The real crystal's pattern can be another.", "It isn't an altermagnet, since a translation takes one spin's atoms to the other's, which makes the two spins' bands the same at every k-point. None of the orders that were searched is one."]}}